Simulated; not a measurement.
{"formula": "PdAu5Ga4", "space_group": "C2/m", "property": "Bader charges", "method": {"name": "r²SCAN, with Bader's analysis of the density", "program": "our DFT code", "known_error": "In our tests on over 100 crystals, our DFT code's and VASP's mean charges of an element differed by 0.01 e in the median, and by about 0.3 e at most, in perchlorates, where our DFT code's match a calculation with all the electrons."}, "notes": ["Sites are numbered by element in the order of the structure's list, and are given only where an element's atoms differ by 0.05 e or more.", "A Bader charge is not an oxidation state: in a salt it's usually smaller, and in an alloy it also counts how the atoms share the space.", "Our own script averages the atoms' charges, and gives any maximum of the density on a bond between two like atoms of a non-metal or metalloid to those atoms.", "Electrons between the atoms, as in an electride, count as an atom's unless the density has a maximum there.", "The values leave out spin–orbit coupling."], "values": {"mean_charges_e": {"Pd": -0.6, "Au": -0.44, "Ga": 0.7}, "charges_of_unlike_sites_e": {"Au1": -0.58, "Au2": -0.39, "Au3": -0.41}, "mean_basin_volumes_Å3": {"Pd": 18.9, "Au": 21.3, "Ga": 13.9}}, "structure": {"cell": {"a": 18.424, "b": 3.572, "c": 5.586, "beta": 100.25}, "sites": [["Pd", "2a", 0, 0, 0], ["Au", "2c", 0, 0, 0.5], ["Au", "4i", 0.2953, 0, 0.8869], ["Au", "4i", 0.3142, 0, 0.3983], ["Ga", "4i", 0.1221, 0, 0.2935], ["Ga", "4i", 0.4258, 0, 0.1803]], "relaxed_in": "r²SCAN", "starting_structure": "a calculated one from the Alexandria database"}, "ground_state": {"method": "r²SCAN", "program": "our DFT code", "energy_above_hull_meV_per_atom": 30, "magnetic_order": "none"}, "run_times": {"this_property": ["Our DFT code, r²SCAN single point with Bader charges (10 atoms, 560 k-points): 21 s on 16 vCPUs (AMD EPYC)."]}}